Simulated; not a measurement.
{"formula": "UNiGa5", "space_group": "P4/mmm", "property": "magnetic ground state among collinear orders", "method": {"name": "r²SCAN", "program": "dft", "known_error": "On compounds of Ce, Yb and the actinides in our tests, it told rightly whether a magnet has a net moment or is an antiferromagnet in 29 of 41, and gave moments to 30 of 43 that have no magnetic order."}, "notes": ["The moments are spins alone, and a site's is that within a sphere whose radius is about 0.4 of its atom's shortest bond.", "The values with spin–orbit coupling rest on a further run, with no atom moved and the spins started along c. All the others leave it out.", "A partly filled 5f shell has several states in r²SCAN, and a calculation can end in one that is up to 0.1 eV per atom above the lowest, with another gap and another ranking of the magnetic orders. In our tests, r²SCAN's volumes for metals with moments on uranium ran from 4% too small to 7% too large.", "The moments on uranium are the spins alone, without the orbital moment, which opposes the spin and is usually as large or larger. The real moments on uranium, and their order, may be quite different, and in many such metals they vanish.", "The fillings of the 5f orbitals in these states weren't compared, so some of the difference between them may not be a coupling of the spins.", "DFT can miss strong correlation in the 5f bands of uranium, so the real states at the Fermi level may be quite different.", "r²SCAN can give a metal moments that are too large, or that the real one lacks, and can choose the wrong order."], "caution": "Some of these results are doubtful; see the notes after them.", "values": {"magnetic_order": "antiferromagnetic", "kind_of_order_is_decided_in_this_method": true, "net_moment_μB_per_formula_unit": 0.0, "site_moments_μB": {"U": [2.15, -2.15]}, "with_spin_orbit": {"sizes_of_spin_moments_μB": {"U": 1.99}}, "without_it_on_the_same_k_points": {"sizes_of_spin_moments_μB": {"U": 2.16}}, "list_of_orders": [{"order": "the ground state's order (spins opposed in all of the U–U pairs at 4.23 Å and all at 6.80 Å)", "energy_meV_per_magnetic_atom": -117}, {"order": "spins opposed in all of the U–U pairs at 4.23 Å and none at 6.80 Å", "energy_meV_per_magnetic_atom": -95}, {"order": "spins opposed in half of the U–U pairs at 4.23 Å and all at 6.80 Å", "energy_meV_per_magnetic_atom": -73}, {"order": "spins opposed in half of the U–U pairs at 4.23 Å and none at 6.80 Å", "energy_meV_per_magnetic_atom": -54}, {"order": "parallel spins", "energy_meV_per_magnetic_atom": 0}]}, "structure": {"cell": {"a": 4.218, "c": 6.796}, "sites": [["U", "1a", 0, 0, 0], ["Ni", "1b", 0, 0, 0.5], ["Ga", "1c", 0.5, 0.5, 0], ["Ga", "4i", 0, 0.5, 0.3085]], "relaxed_in": "r²SCAN", "starting_structure": "a measured one from the Crystallography Open Database"}, "measured": ["The measured magnetic order of its U atoms is antiferromagnetic, by neutron diffraction, at low temperature (quoted by Kaneko et al., Physica B Condensed Matter, 2003).", "The measured ordered moment of its U atoms is 0.87 μB, at 4 K, by neutron diffraction (Kaneko et al., Physica B Condensed Matter, 2003). In U the orbital moment opposes the spin and is often the larger, so the measured moment can't be compared with a calculated spin, and any nearness of the two is chance.", "A real order can be non-collinear, or repeat over a longer distance than any of the few arrangements that are calculated.", "An ordered moment that is measured by neutrons includes the orbital part, and in an antiferromagnet is lowered by zero-point fluctuations of the spins, while a calculated one is the spin within a sphere."], "ground_state": {"method": "r²SCAN", "program": "dft", "energy_above_hull_meV_per_atom": 0}, "notes_on_the_results": {"notes": ["By their coarse meshes of k-points, the list's energies can be several meV off.", "Spins are opposed in all of the U–U pairs at 4.22 Å and in none at 5.97 Å. The spins form alternating (111) layers, 2.7 Å apart.", "This is the lowest state found from seven collinear starts. The list's distances and energies, per U, are from rougher runs with fewer k-points, on the structure relaxed from parallel spins. With the two compared states relaxed and with the full k-points, this state lies 117 meV per U below parallel spins. The list leaves out further states, from +10.0 up."]}}